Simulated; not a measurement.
{"formula": "Y3Ag5", "space_group": "P-62m", "property": "electric field gradients and quadrupole couplings", "method": {"name": "r²SCAN", "program": "our DFT code", "known_error": "In our tests on 74 crystals, 83 quadrupole couplings of various elements lay typically 10% from the measured ones, and within 25% four times in five, though small ones can be far off."}, "notes": ["The gradients are for atoms at rest. Vzz is the tensor's principal value of largest size. A site's number counts its element's sites in the structure's order."], "caution": "Some of these results are doubtful; see the notes after them.", "structure": {"cell": {"a": 7.417, "c": 3.832}, "sites": [["Y", "3f", 0.3849, 0, 0], ["Ag", "2d", "1/3", "2/3", 0.5], ["Ag", "3g", 0.7678, 0, 0.5]], "relaxed_in": "r²SCAN", "starting_structure": "a calculated one from the Alexandria database"}, "values": {"sites": {"Y": {"Vzz_1e21_V_per_m2": 4.05, "asymmetry": 0.24}, "Ag1": {"Vzz_1e21_V_per_m2": 7.18, "asymmetry": 0.0, "Vzz_axis": "along c"}, "Ag2": {"Vzz_1e21_V_per_m2": 12.4, "asymmetry": 0.21, "Vzz_axis": "along c"}}}, "ground_state": {"method": "r²SCAN", "program": "our DFT code", "energy_above_hull_meV_per_atom": 70, "magnetic_order": "none"}, "repeats": [{"of": "a calculation of field gradients", "report": ["Electric field gradients at Ag, by VASP in r²SCAN, for the crystal at rest. Vzz is the tensor's principal value of largest size, in 10²¹ V/m², and η its asymmetry. Every atom is held where it was in our DFT code's calculation of the field gradients.", "Ag1: Vzz = +6.91 along c and η = 0.", "Ag2: Vzz = +12.4 along c and η = 0.16.", "Of these sites Ag2 counts, since its gradient is the largest.", "Vzz at other sites: Y +4.01.", "In our tests in r²SCAN, gradients of over 10²¹ V/m² differed between the two codes by 2.5% in the median, and by 14% or more at one site in ten.", "The number of sites follows from the structure, which the repeat holds, so it isn't checked."]}], "notes_on_the_results": {"notes": ["By Löwdin's projections, Ag1's d orbitals hold 9.73 electrons, and dxy + dx²−y² − (dxz + dyz)/2 − dz² is +0.01, with z along the axis of Vzz; Ag2's d orbitals hold 9.79 electrons, and dxy + dx²−y² − (dxz + dyz)/2 − dz² is −0.01, with z along the axis of Vzz. These counts move charge from anions to cations, so they compare only between sites with like neighbours, and to about 0.03 electron. A positive imbalance makes Vzz more positive, but uneven p orbitals, which aren't counted, often outweigh it.", "At Y, a coarser mesh of k-points may change the gradient by up to a quarter, or by 0.04 × 10²¹ V/m² where it is small."]}, "run_times": {"this_property": ["Our DFT code, r²SCAN single point with electric field gradients (8 atoms, 2,541 k-points): 14 s on 16 vCPUs (AMD EPYC).", "Our DFT code, r²SCAN single point with electric field gradients (8 atoms, 1,377 k-points): 35 s on 4 vCPUs (AMD EPYC).", "Our DFT code, r²SCAN single point (8 atoms, 637 k-points): 28 s on 4 vCPUs (AMD EPYC).", "Together these used 7.9 vCPU-minutes."]}}